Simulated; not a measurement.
{"formula": "ScMgZn10", "space_group": "Pmmm", "property": "optical response and colour of a metal", "method": {"name": "r²SCAN", "program": "dft", "known_error": "In our tests on 21 metals, its reflectance near 633 nm missed the measured one by 4 percentage points in the median, but by 19 to 28 in copper, TiN and AuAl₂, and in an earlier test by 38 in VN."}, "notes": ["The spectrum is that of independent particles, without local fields or spin–orbit coupling. The free electrons' damping isn't calculated, but taken as 0.1 eV. The transitions between bands are smeared by 0.1 eV, and their lifetimes, which would smooth peaks and dips, are left out.", "A reflectance is a flat surface's at normal incidence, and the colour is that of its mirror reflection in daylight. They and ε are means over polarisations. The film is free-standing and has that mean ε, and the sunlight is AM1.5G. The sphere is far smaller than the wavelength, and a value for a range is a mean over photon energy. The dip is the lowest clear local minimum from 390 to 750 nm, and its place is only rough.", "The lowest plasmon is taken as the first energy at which ε₁ rises through zero with an ε₂ under 2, or under 5 if that zero is sharp. The strongest peak of energy loss can lie far higher. Over 8 eV ε₁ often grazes zero, so the plasmon can be many eV wide, and another zero could have counted. Its energy hasn't been tested against measurement."], "values": {"unscreened_plasma_energy_of_free_electrons_eV": 5.08, "least_unscreened_plasma_energy_over_polarisations_eV": 4.41, "polarisation_of_plasmon_and_onset": "along a", "lowest_plasmon_eV": 12.55, "interband_onset_eV": null, "reflectance_percent": {"450 nm": 64, "550 nm": 60, "633 nm": 59, "650 nm": 59}, "permittivity_at_633_nm": {"ε1": -0.64, "ε2": 27}, "dip_in_reflectance": {"wavelength_nm": 650, "reflectance_percent": 59}, "interband_ε2": {"0.5 eV": 77, "0.75 eV": 59, "1 eV": 40, "1.25 eV": 32, "1.5 eV": 29, "2 eV": 27, "3 eV": 22, "5 eV": 4.1}, "plasmonic_quality_−ε1/ε2_at_633_nm": 0.02, "colour_CIELAB": {"L*": 82, "a*": 1, "b*": -3, "C*": 3}, "sunlight_absorbed_by_an_opaque_piece_percent": 34, "daylight_through_a_10_nm_film_percent": 15, "width_of_hyperbolic_range_eV": 0.0, "absorption_of_a_small_sphere_in_water_um2_per_um3": {"400 to 700 nm": 9.8, "700 to 1350 nm": 4.4}, "mean_interband_ε2_from_800_to_2500_nm": 46}, "structure": {"cell": {"a": 4.173, "b": 5.079, "c": 8.906}, "sites": [["Sc", "1a", 0, 0, 0], ["Mg", "1g", 0, 0.5, 0.5], ["Zn", "1d", 0.5, 0, 0.5], ["Zn", "1f", 0.5, 0.5, 0], ["Zn", "2q", 0, 0, 0.3373], ["Zn", "2r", 0, 0.5, 0.1736], ["Zn", "4v", 0.5, 0.2433, 0.2409]], "relaxed_in": "r²SCAN", "starting_structure": "a calculated one from the Alexandria database"}, "ground_state": {"method": "r²SCAN", "program": "dft", "energy_above_hull_meV_per_atom": 49, "magnetic_order": "none"}, "notes_on_the_results": {"notes": ["The free electrons' plasma energy is 5.08 eV (6.1 along a, 4.6 along b and 4.4 along c). The plasmon is given for light polarised along a, where the crystal conducts best. That polarisation's ε₁ first rises through zero at 1.84 eV, but with an ε₂ of 25 that is too damped to count as a plasmon. The lowest zero that is sharp, or has little loss, is the plasmon at 12.55 eV.", "For light polarised along a, the ε₂ of the transitions between bands is already over 1 at 0.3 eV, the lowest energy that is looked at, so no onset is given. A clear window, in which it stays under 1 just above the plasmon, is looked for only where the plasmon lies under 5 eV.", "At 633 nm, by axis, ε is 1.7 + 26i along a, −5.6 + 27i along b and 2.0 + 27i along c. Depending on the polarisation, it reflects 57% along a, 62% along b and 57% along c, a contrast of 6 points by the unrounded values.", "The absorption of a small sphere of it in water has no strong, clear peak between 0.5 and 5 eV, but rises to 66 μm² per μm³ by 5 eV. The sphere's plasmon needs ε₁ near −3.5 and a small ε₂.", "From 1.78 eV to 2.35 eV, ε₁ is negative for one polarisation and positive for another, and that is the widest of several such stretches. But to count as hyperbolic it has to be larger in size than ε₂ in both, and no such range is 0.05 eV wide. Within that stretch it comes nearest at 1.92 eV, where ε is 1.3 + 25i along a, −6.1 + 27i along b and 2.0 + 26i along c."]}, "run_times": {"this_property": ["r²SCAN single point with independent-particle optics (12 atoms, 336 k-points, 168-point k-mesh for the optics, 136 bands, k·p interpolation between the k-points): 2.1 min on 4 vCPUs (AMD EPYC)."]}}